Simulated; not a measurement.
{"formula": "C13H18O2S5", "space_group": "C2/c", "property": "Bader charges", "method": {"name": "r²SCAN+rVV10, with Bader's analysis of the density", "program": "our DFT code", "known_error": "In our tests on over 100 crystals, our DFT code's and VASP's mean charges of an element differed by 0.01 e in the median, and by about 0.3 e at most, in perchlorates, where our DFT code's match a calculation with all the electrons."}, "notes": ["Sites are numbered by element in the order of the structure's list, and are given only where an element's atoms differ by 0.05 e or more.", "A Bader charge is not an oxidation state: in a salt it's usually smaller, and in an alloy it also counts how the atoms share the space.", "Our own script averages the atoms' charges, and gives any maximum of the density on a bond between two like atoms of a non-metal or metalloid to those atoms.", "The remaining notes are on the crystal's structure and ground state.", "In a crystal of molecules, the gap in r²SCAN+rVV10 was typically 35 to 45% narrower than by G₀W₀ in our tests."], "structure": {"cell": {"a": 23.548, "b": 8.858, "c": 7.832, "beta": 95.57}, "sites": [["C", "4e", 0, 0.161, 0.25], ["C", "8f", 0.0262, 0.4458, 0.2195], ["C", "8f", 0.1332, 0.422, 0.7392], ["C", "8f", 0.1489, 0.1709, 0.5903], ["C", "8f", 0.1745, 0.2091, 0.9046], ["C", "8f", 0.1716, 0.2846, 0.727], ["C", "8f", 0.2307, 0.3418, 0.6917], ["H", "8f", 0.1073, 0.1253, 0.6145], ["H", "8f", 0.1333, 0.1599, 0.927], ["H", "8f", 0.1461, 0.22, 0.4621], ["H", "8f", 0.1785, 0.0758, 0.5942], ["H", "8f", 0.1872, 0.2891, 1.0074], ["H", "8f", 0.206, 0.1185, 0.9082], ["H", "8f", 0.2286, 0.3974, 0.5668], ["H", "8f", 0.2472, 0.4218, 0.79], ["H", "8f", 0.2398, 0.2533, 0.3087], ["O", "8f", 0.1497, 0.4585, 0.2992], ["S", "4e", 0, 0.9753, 0.25], ["S", "8f", 0.0547, 0.2694, 0.1825], ["S", "8f", 0.0594, 0.3874, 0.6643]], "relaxed_in": "r²SCAN+rVV10", "starting_structure": "a measured one from the Crystallography Open Database"}, "values": {"mean_charges_e": {"C": 0.04, "H": 0.03, "O": -1.2, "S": 0.27}, "charges_of_unlike_sites_e": {"C1": -0.68, "C2": -0.3, "C3": 0.95, "C4": -0.05, "C5": -0.03, "C6": 0.08, "C7": -0.02, "S1": 0.18, "S2": 0.39, "S3": 0.2}, "mean_basin_volumes_Å3": {"C": 8.9, "H": 6.7, "O": 17.5, "S": 25.7}}, "ground_state": {"method": "r²SCAN+rVV10", "program": "our DFT code", "energy_above_hull_meV_per_atom": 139, "magnetic_order": "none"}, "notes_on_the_results": {"notes": ["The remaining notes are on the crystal's structure and ground state.", "Its volume ends 8% smaller and its cell's c ends 8% shorter than in the measured structure from which it began. The calculation leaves out thermal and zero-point expansion."]}, "run_times": {"this_property": ["Our DFT code, r²SCAN+rVV10 single point with Bader charges (76 atoms, 60 k-points): 55 s on 16 vCPUs (Intel Xeon)."]}}